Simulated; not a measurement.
{"formula": "BaLa2O4", "space_group": "Fd-3m", "property": "point defect", "of": {"defect": "interstitial La"}, "method": {"name": "DD-RSH-CAM supercell at one k-point, with the atoms held where r²SCAN left them after a search in PBEsol, and corrected for its size", "program": "VASP 6.6.1, with our DFT code for the band gap and the permittivities, and pydefect 0.10.1 for the correction"}, "notes": ["Where La has a partly filled d or f shell, its levels are less sure, since its structures and spins come from semilocal functionals, and a hybrid too can misplace such a shell. Much of the conduction-band bottom lies on La, whose 4f levels r²SCAN misplaces, so the defect's levels are less sure than usual.", "Each charge's spin was chosen at a k-point that splits degenerate levels, and in PBEsol unless another came close there, so a higher one may be the true one. Only its likeliest places were calculated, so a lower one may have been missed. Only the nearest neighbours are listed, so longer bonds may be left out.", "In our tests on nine oxides of Zn, Cd or main-group metals, DD-RSH-CAM's gap was always wider than the measured one, by 0.7 eV on average. So this gap may be too wide, and levels may lie nearer one edge or both than is given.", "The remaining notes are on the crystal's structure and ground state.", "The gap in r²SCAN is typically 20 to 30% too narrow, by our tests."], "caution": "Some of these results are doubtful; see the notes after them.", "values": {"host_band_gap_eV": 6.2, "stable_charges": null, "transition_levels": [{"charges": "+3/+2", "above_valence_band_eV": 5.2, "below_conduction_band_eV": 1.0}, {"charges": "+2/0", "above_valence_band_eV": null, "below_conduction_band_eV": null}, {"charges": "0/-1", "above_valence_band_eV": null, "below_conduction_band_eV": null}]}, "structure": {"origin_choice": 2, "cell": {"a": 10.492}, "sites": [["Ba", "8a", 0.125, 0.125, 0.125], ["La", "16d", 0.5, 0.5, 0.5], ["O", "32e", 0.2679, 0.2679, 0.2679]], "relaxed_in": "r²SCAN", "starting_structure": "a calculated one from the Materials Project"}, "ground_state": {"method": "r²SCAN", "program": "our DFT code", "energy_above_hull_meV_per_atom": 22, "magnetic_order": "none"}, "notes_on_the_results": {"notes": ["Charges from +3 to −3 were calculated, in a supercell of 56 atoms whose images lie 10.5 Å apart. There, at one mean-value k-point, away from Γ, VASP relaxed 22 defect structures with PBEsol, and then, with r²SCAN, the best at each charge that the defect held. A relaxation stops, often at its first step in the second functional, once it is predicted to gain under 4 meV more in the first or 8 meV in the second, and that gain is counted. One that runs out of steps may have up to 50 meV left. The size correction (after Kumagai and Oba) uses a static permittivity of 18.3.", "VASP then ran DD-RSH-CAM on seven of the defect's structures and on the perfect cell, with the atoms held. Those are the states that were stable in r²SCAN or might become so, with any other spin that lay lowest in PBEsol but that neither of the two could hold, and the hybrid hasn't tested any other charge. The valence-band top is the perfect cell's highest level, moved by r²SCAN's step from its k-point to the true top, and the gap of 6.2 eV is DD-RSH-CAM's by our DFT code. DD-RSH-CAM's share of exact exchange falls from 100% at short range to 27% at long range, which is the inverse of the crystal's electronic permittivity, and is half way between at 0.4 Å.", "The study in r²SCAN has these doubts. At a charge of 0 the electron settles on La, whose empty 4f levels r²SCAN puts too low, so that charge's energy and levels aren't settled. Whether a charge more negative than 0 is stable isn't known, since that turns on an energy that this method can't give. The hybrid ran only on its structures, so a level beside a charge of 0 isn't settled here either.", "As the Fermi level rises through the gap, the defect's charge seems to go from +3 to +2, then 0, then −1. (+3/+2) lies 5.20 eV above the valence-band top and 1.00 eV below the conduction-band bottom. (+2/0) isn't settled, and came out 5.54 eV above the valence-band top and 0.66 eV below the conduction-band bottom. It takes more than one electron at once (negative U), and there the charge +1 lies 0.22 eV higher. (0/−1) isn't settled, and came out 5.96 eV above the valence-band top and 0.24 eV below the conduction-band bottom.", "Counting from the valence-band top, the study from r²SCAN's energies, in HSE06's gap of 4.8 eV, has (+3/+2) at 4.03 eV; (+2/0) at 4.50 eV; (0/−1) at 4.54 eV. That puts (+3/+2) 0.80 eV, (+2/0) 0.34 eV and (0/−1) 0.29 eV below HSE06's conduction-band bottom. Not all of that study's levels are settled.", "At a charge of +3, it has 4 O at 2.27 to 2.59 Å, and 2 Ba atoms have moved 1.4 Å away from it. At a charge of +2, with one unpaired electron and 69% of the atoms' spin on one La and one Ba, it has 5 O at 2.34 to 2.81 Å, and 2 Ba atoms have moved 1.3 to 1.5 Å away from it. At a charge of 0, with three unpaired electrons and 50% of the atoms' spin on one La, it has 2 O at 2.23 to 2.51 Å, and one Ba atom has moved 1.6 Å away from it. At a charge of −1, it has 6 O at 2.81 Å and 2 Ba at 2.86 Å.", "In r²SCAN another spin lay about as low at a charge of 0. The hybrid may not have been run with that spin, so such a charge may be more stable than it seems here.", "The remaining notes are on the crystal's structure and ground state.", "The crystal lies 22 meV per atom above another structure of this formula, one from the Materials Project in space group Pnma."], "on_the_method": {"known_error": "This sort of defect wasn't checked systematically, but donors' levels deeper than 0.1 eV were 0.4 eV from measured ones on average, and anion vacancies' 0.2 eV."}}, "run_times": {"this_property": ["Our DFT code, r²SCAN DFPT permittivity and Born charges with their ground state (14 atoms, 3×3×3 k-mesh, further k-points of its own for the field's response): 31 s on 4 vCPUs (AMD EPYC).", "Our DFT code, RPA@r²SCAN dielectric matrix at one q-point with its ground state (14 atoms, 4 k-points, 1,204 empty bands, 150 eV screening cutoff): 38 s on 16 vCPUs (Intel Xeon).", "Our DFT code, DD-RSH-CAM single point (14 atoms, 16 k-points): 22 s on 16 vCPUs (AMD EPYC).", "Our DFT code, DD-RSH-CAM's screened stand-in single point with band energies (14 atoms, 16 k-points, bands at 1 k-point): 17 s on 16 vCPUs (AMD EPYC).", "Our DFT code, r²SCAN single point (14 atoms, 3×3×3 k-mesh): 4 s on 4 vCPUs (Intel Xeon 6975P-C).", "Our DFT code, HSE06 single point with band energies (14 atoms, 16 k-points, bands at 1 k-point): 26 s on 16 vCPUs (AMD EPYC).", "Our DFT code, r²SCAN single point with band energies (14 atoms, 4×4×4 k-mesh, bands at 4 k-points): 9 s on 4 vCPUs (AMD EPYC).", "Our DFT code, r²SCAN DFPT Γ-point phonons, permittivity and Born charges with their ground state (14 atoms, 3×3×3 k-mesh, further k-points of its own for the field's response): 16 s on 16 vCPUs (AMD EPYC).", "pydefect, finite-size charge corrections, 33 runs: 2 to 6 s each on 4 vCPUs, summing to 87 s.", "Its runs, timed or not, include those on the perfect crystal, and the semilocal search for the defect's structures."]}}